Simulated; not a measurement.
{"title": "Selective deposition: HfCp(NMe₂)₃ [(cyclopentadienyl)tris(dimethylamido)hafnium] on a layer of the inhibitor AcOH [acetic acid] on amorphous HfO₂ with 6.7 OH per nm²", "layer": {"each_molecule_binds_by": "AcOH + OH* → C₂H₃O₂* + H₂O", "note": "The layer is taken as given here, whether or not it would form and last at a process's temperature."}, "notation": "A star marks what is bound to the surface, and an inhibitor's group is written as its formula in square brackets.", "series": [{"series": "Selective deposition: HfCp(NMe₂)₃ [(cyclopentadienyl)tris(dimethylamido)hafnium] on a layer of AcOH [acetic acid] on each surface", "what_changes": "the surface"}, {"series": "Selective deposition: each precursor on a layer of AcOH [acetic acid] on amorphous HfO₂ with 6.7 OH per nm²", "what_changes": "the precursor"}, {"series": "Selective deposition: HfCp(NMe₂)₃ [(cyclopentadienyl)tris(dimethylamido)hafnium] on a layer of each inhibitor on amorphous HfO₂ with 6.7 OH per nm²", "what_changes": "the inhibitor"}], "method": {"slab": "The slab was cut from a glass that the learned potential PET-MAD-S 1.6 quenched from the melt, and that r²SCAN+rVV10 relaxed to zero stress. Its lower part is held, and carries three split water molecules. That potential placed the water, and annealed the slab, and r²SCAN+rVV10 then chose among several forms. Learned potentials proposed the layer's packing. For this record DFT relaxed all but the 49 held atoms of the slab's 145 (Hf₂₈C₁₆H₃₀O₇₁), in a periodic cell of 11.05 by 10.82 Å at 92° (1.19 nm²) that is 35 Å high. Those atoms and that height are the full layer's.", "dft": "Plane-wave PAW DFT, with a cutoff of 540 eV (around which the plane waves fade out), the Γ point alone, Gaussian smearing of 0.01 eV and a dipole correction. Each gas is one molecule in a box, at the same cutoff. Structures were converged on r²SCAN+rVV10's own forces, to 0.05 eV/Å, or at worst 0.1, unless a doubt says otherwise, by our optimiser, in which a learned potential only chooses the next point. Each energy is then a single point with a search for lower electronic states, magnetic ones included. The values in HSE06-D3(BJ), optB88-vdW, rev-vdW-DF2 and ωB97M-V are such single points on r²SCAN+rVV10's structures, and not those methods' own minima or saddles.", "search": "The structures were proposed by the potential PET-MAD (PET-MAD-S 1.6, learned from r²SCAN without spin), with D3(BJ) added. For binding, the whole precursor was dropped on the layer from up to 30 starts, and the lowest were briefly annealed with the layer. A reaction's own start counts as bound too, unless the potential's way in to it has a hump that would hinder it. A lower start behind such a hump is noted, or listed as a reaction if it binds by over 1.8 eV. Each search's energies count from the lowest, in DFT, of a few forms of the layer alone, among them any lower one that it had itself made. These reactions were searched, unless a note says otherwise: the sort that is fastest on the clean face and up to two others, at the roomiest places that the layer leaves, and the likeliest of a few sorts of attack on the inhibitor. For each, the precursor was lowered into the layer from up to 30 starts, held with its bonds half made, and annealed. The lowest structures were climbed to saddles, or scanned along those bonds. Where the top was low, the precursor was also drawn back out by stages, to look for a higher point on its way in. DFT then converged the best path's top and its products, but didn't follow the path between them. A saddle has a negative curvature in DFT along the reacting bonds, and may have soft unstable motions besides. Where none was reached, the top is a structure that springs held, without the springs' energy, which can lie above or below the true saddle. Where the way in has a top too, the values are for the one whose free energy at 500 K is estimated to be higher, and each rate takes whichever is higher by its own method and temperature. A second learned potential also annealed some of the best structures, and its structure is used where DFT found that clearly lower. A lower pose or path, or another reaction altogether, may exist.", "states": "All of these are r²SCAN+rVV10's, unless a key names another method. An atom's number is its place in the cell, and a bonded neighbour is any atom within about 1.3 times the sum of the covalent radii, which at a saddle can be a mere contact. Energies count from the surface before the step, with any arriving gas far away. A slab's gap and edges are those of the whole thin slab at its k-points, surface states and underside included, so they aren't the material's own. The dipole is the whole cell's, and is positive where its positive end is on top. The room above a site is the mean distance to the inhibitors' nearest heavy atom from points 1.5, 3 and 4.5 Å above it, each counted up to 6 Å. Positions are those of the precursor and the atoms that hold it, with the vacuum along +z.", "rates": "Rates are by transition-state theory, from each named method's energies on r²SCAN+rVV10's structures, with a value for each temperature. The spread is the range of the methods' logarithms. rev-vdW-DF2 and optB88-vdW are close kin, so their agreement shows little. Gases are ideal, with their translation, rigid rotation, symmetry number and spin. Estimated vibrations come from a rule of ours, which turns a gas's rigid motions into soft vibrations and is fitted to calculated ones, so their prefactors are only typical ones. On 919 calculated states, most of them outside that fit, it misses the free energy's thermal part by 12% on average (about 13-fold in a rate at 280 °C), and by far more with bulky ligands, so it's shifted to match a like calculated state where there is one. For a bulky precursor that is bonded or reacting on an insulator's layer, that shift instead comes from fits of ours to how tightly its structure is held, made on about 4,000 calculated states. With each face left out in turn, they miss those states' thermal part by 5% on average (about threefold in a rate at 250 °C). They're less sure in the most crowded states, and at a top that is no saddle. Every site is taken to cover 0.2 nm², to match the calculated one, to ignore its neighbours and to trap each molecule that strikes it while it's empty. Desorption follows from that by detailed balance. “At once” marks a constant over kT/h, about 10¹³ s⁻¹, where this theory fails and no spread is given. A reaction's rate is how fast an unreacted site is converted for good, if that were its only reaction. A product can fall back until its by-product leaves, or until a further step uses it up, which is assumed to take a second. Only the time that a site spends unreacted is counted, so a rate can exceed that step's. The rate includes the wait for a molecule, so it can't exceed the collisions, and methods that all reach that limit may still differ on the barrier. Tunnelling, other conformers and a weakly bound molecule's free gliding are left out, so the spread isn't the whole error. These are single steps on an ideal face, and not rates of growth."}, "known_errors": ["This method's transition states missed our check against measurements: r²SCAN+rVV10 put 18 of 19, mostly of small molecules on silicon and metals, lower against the gas than experiments do, and was off by 0.38 eV on average (76% of their mean size, or 3.7 decades in a rate at 250 °C), and rev-vdW-DF2 by 0.30 eV (59%). A second check judged r²SCAN+rVV10's mean errors by pass marks that we fixed beforehand. Its measurements are mostly of small molecules, and its desorptions mostly of weakly bound ones, near 200 K. The 55 free-energy barriers to desorption from metals were 22% off, mostly too high, which passes, but is no better than guessing one value for all (rev-vdW-DF2 was 30% off, mostly too low, and misses). Without Au and Ag r²SCAN+rVV10's error is 32%, which would miss. The 31 on bare oxides and graphite were 18% off, which passes (rev-vdW-DF2 was 29% off, and misses). The 20 prefactors of desorption were 1.5 decades off, mostly too high, which only just passes, but is no better than guessing one value for all. The 16 free-energy barriers to a first reaction on metals were 26% off, mostly too low, which misses (rev-vdW-DF2 was 26% off, mostly too low, and misses). The 14 free-energy barriers to a layer's decomposition on metals were 51% off, mostly too high, which misses, and is no better than guessing one value for all (rev-vdW-DF2 was 50% off, and misses). The worst was four times too high, in a perfect layer that left its fragments no free site, and 3 more layers gave no value. The 10 chances that a precursor reacts at a collision were 4.2 decades off, too high in 8, which misses, and is no better than guessing one value for all (rev-vdW-DF2 was 4.0 decades off, too high in 8, and misses). About half of those references are our estimates from the dose that saturates a face, whereas the calculation is for its best site. The 12 chances that H₂ or CH₄ reacts at a collision with a metal were 1.6 decades off, too high in 12, which passes (rev-vdW-DF2 was 1.0 decades off, too high in 10, and passes). The 43 full layers' densities were 27% off, which misses. On metals the outcome was right for 42 of 43 molecules that react on heating, and 18 of 27 that leave whole, which misses. Another 5 of its slowest cases hadn't ended. No rate was checked for a precursor of Mo, Ru or Hf, on a native oxide, or for any precursor on a layer.", "The layer is one packing in a small periodic cell, on an ideal slab, and a missing molecule repeats in every cell. A real layer has a range of gaps, and boundaries and dirt, and can spread aside to make room. A co-reactant can also change it, as by hydrolysing a silane's remaining ligands. So these numbers don't say whether a real film grows. No barrier in a layer has been checked against a measurement.", "Forty cases on layers were searched again, from another seed and with twice the effort. In r²SCAN+rVV10, 76 bound states moved by 0.06 eV on average (5% of the binding), and three were lower by 0.2 to 0.9 eV. 126 reactions' tops moved by 0.15 eV (13% of their mean distance from the gas's level): 12 were lower by 0.2 to 1.3 eV, and 14 higher by 0.2 to 1.0. So the fastest rate at 250 °C moved over a hundredfold on 17 of 75 faces. Both searches share their potentials and their rules for sites, and can miss the same path.", "Outside the rates, energies are electronic ones, extrapolated to no smearing, with no zero-point, thermal or entropy terms and no spin–orbit coupling. They hold for this slab and coverage, and the slab's size wasn't varied for this case.", "These are calculated steps on ideal slabs, and no forecast of whether or where a film grows, even where the methods agree. A rule that we built on such steps called 22 of 50 published cases of selective deposition rightly (44%), where always saying “no selectivity” gets 25."], "doubts": ["This is one patch of 1.2 nm² of one glass, whose sites differ from each other and from other patches'."], "on_the_full_layer": {"the_layer_alone": {"room_above_the_roomiest_site_Å": 2.4, "gap_eV": {"r²SCAN+rVV10": 3.91, "HSE06-D3(BJ)": 5.05}, "band_edges_from_the_vacuum_eV": {"r²SCAN+rVV10": {"highest_filled": -5.44, "lowest_empty": -1.53}, "HSE06-D3(BJ)": {"highest_filled": -6.12, "lowest_empty": -1.07}}, "dipole_e_Å": 0.71}, "binding": {"value": {"quantity": "adsorption energy of the whole precursor, which is negative where it binds", "eV": {"r²SCAN+rVV10": -0.96, "HSE06-D3(BJ)": -0.93, "optB88-vdW": -1.17, "rev-vdW-DF2": -0.8, "ωB97M-V": -1.1}, "agreement": "The slab's 5 methods with dispersion agree on the sign, and span 0.37 eV, or 39% of r²SCAN+rVV10's value."}, "held_by": "no bond or hydrogen bond, going by distances", "shortest_distances_Å": {"its H to an inhibitor's O": 2.45}, "height_of_its_Hf_above_the_undisturbed_layer's_highest_heavy_atom_Å": 1.8, "bader_charge_of_the_bound_molecule_e": 0.02}, "reactions": [{"sort": "an attack at the O that anchors the inhibitor, with a ligand going to the face's Hf", "equation": "[C₂H₃O₂]* + HfCp(NMe₂)₃ → NMe₂* + [C₂H₃O₂]Hf(C₅H₅)(NMe₂)₂*", "outcome": "Its products didn't keep their bonds as DFT relaxed them."}], "not_searched": ["The layer leaves no site for exchange of its NMe₂ with the face's O–H.", "The clean face's reaction O–H* + HfCp(NMe₂)₃ → O–Hf(NMe₂)₃* + CpH wasn't searched here.", "The clean face's reaction HfCp(NMe₂)₃ → Hf(C₅H₅)(NMe₂)₂* + NMe₂* wasn't searched here."], "rates": {"celsius": [150, 250, 350], "gas_pressure_Pa": 10, "log10_collisions_with_a_site_per_second": [4.1, 4.1, 4.0], "the_whole_molecule": {"vibrations": "estimated", "entropy_of_adsorption_J_per_mol_K_at_250_C_and_1_bar": -215, "desorption": {"log10_prefactor_per_second_at_250_C": 19.1, "arrhenius_activation_energy_eV_at_250_C": {"r²SCAN+rVV10": 0.84, "rev-vdW-DF2": 0.69, "optB88-vdW": 1.06, "HSE06-D3(BJ)": 0.82, "ωB97M-V": 0.99}, "log10_rate_constant_per_second": {"r²SCAN+rVV10": [9.1, 11.0, 12.3], "rev-vdW-DF2": [10.9, 12.5, "at once"], "optB88-vdW": [6.5, 8.9, 10.5], "HSE06-D3(BJ)": [9.3, 11.2, 12.4], "ωB97M-V": [7.3, 9.6, 11.1], "spread": [4.4, 3.6, null]}}, "log10_share_of_sites_taken_if_it_did_not_react": {"r²SCAN+rVV10": [-4.9, -6.9, -8.2], "rev-vdW-DF2": [-6.8, -8.4, -9.5], "optB88-vdW": [-2.4, -4.8, -6.5], "HSE06-D3(BJ)": [-5.2, -7.1, -8.4], "ωB97M-V": [-3.2, -5.5, -7.1], "spread": [4.4, 3.6, 3.0]}}}, "notes_on_the_results": {"doubts": ["No reaction with lasting products was found, which doesn't show that there is none."]}}, "on_the_layer_with_one_molecule_missing": {"the_layer_alone": {"room_above_the_roomiest_site_Å": 2.8, "gap_eV": {"r²SCAN+rVV10": 3.95, "HSE06-D3(BJ)": 5.08}, "band_edges_from_the_vacuum_eV": {"r²SCAN+rVV10": {"highest_filled": -5.1, "lowest_empty": -1.16}, "HSE06-D3(BJ)": {"highest_filled": -5.77, "lowest_empty": -0.69}}, "dipole_e_Å": 0.91}, "binding": {"value": {"quantity": "adsorption energy of the whole precursor, which is negative where it binds", "eV": {"r²SCAN+rVV10": -0.78, "HSE06-D3(BJ)": -0.82, "optB88-vdW": -1.01, "rev-vdW-DF2": -0.7, "ωB97M-V": -0.9}, "agreement": "The slab's 5 methods with dispersion agree on the sign, and span 0.31 eV, or 40% of r²SCAN+rVV10's value."}, "held_by": "no bond or hydrogen bond, going by distances", "shortest_distances_Å": {"its H to an inhibitor's O": 2.45}, "height_of_its_Hf_above_the_undisturbed_layer's_highest_heavy_atom_Å": 2.6, "bader_charge_of_the_bound_molecule_e": 0.02, "notes_on_the_results": {"doubts": ["The precursor binds less strongly here than on the full layer. That layer's pose was tried here too, less the missing molecule, and did worse than there."]}}, "reactions": [{"sort": "exchange of its NMe₂ with the face's O–H", "equation": "O–H* + HfCp(NMe₂)₃ → O–Hf(C₅H₅)(NMe₂)₂* + HNMe₂"}, {"sort": "an attack at the O that anchors the inhibitor, with a ligand going to the face's Hf", "equation": "[C₂H₃O₂]* + HfCp(NMe₂)₃ → NMe₂* + [C₂H₃O₂]Hf(C₅H₅)(NMe₂)₂*", "outcome": "DFT converged a saddle, which in the learned potential leads from the whole precursor to the products. On the way in between the inhibitors, the potential found no hump that lay above both its own top of the reaction and a level 1.1 eV under the gas.", "values": [{"quantity": "energy of the saddle, from the layer and the gas apart", "eV": {"r²SCAN+rVV10": 1.65, "HSE06-D3(BJ)": 1.84, "optB88-vdW": 1.59, "rev-vdW-DF2": 2.0, "ωB97M-V": 1.41}, "agreement": "The slab's 5 methods with dispersion agree on the sign, and span 0.59 eV, or 36% of r²SCAN+rVV10's value."}, {"quantity": "barrier, from the bound precursor to the saddle", "eV": {"r²SCAN+rVV10": 2.43, "HSE06-D3(BJ)": 2.66, "optB88-vdW": 2.6, "rev-vdW-DF2": 2.7, "ωB97M-V": 2.31}, "agreement": "The slab's 5 methods with dispersion span 0.39 eV, or 16% of r²SCAN+rVV10's value."}, {"quantity": "reaction energy with all the products on the surface, from the layer and the gas apart", "eV": {"r²SCAN+rVV10": 1.01, "HSE06-D3(BJ)": 1.19, "optB88-vdW": 0.99, "rev-vdW-DF2": 1.41, "ωB97M-V": 0.79}, "agreement": "The slab's 5 methods with dispersion agree on the sign, and span 0.62 eV, or 61% of r²SCAN+rVV10's value."}], "states": [{"state": "the reaction's top", "energy_eV": 1.65, "lengths_Å": {"Hf141–O95": 2.14, "N153–Hf72": 2.35, "Hf141–N153": 2.99, "O95–Hf72": 3.83}, "height_of_its_Hf_above_the_undisturbed_layer's_highest_heavy_atom_Å": 0.4, "bonded_neighbours_Å": {"Hf72": "O66 2.02, O51 2.03, O58 2.08, O116 2.25, O108 2.28, O94 2.39, N153 2.35", "O95": "C93 1.26, Hf141 2.14", "Hf141": "N162 2.03, N171 2.12, H159 2.10, O95 2.14, C146 2.49, C145 2.50, C142 2.51, C143 2.52, C144 2.52, C154 2.74", "N153": "C154 1.43, C152 1.46, Hf72 2.35"}, "bader_charges_e": {"Hf72": 2.71, "O95": -1.32, "Hf141": 2.41, "N153": -1.18}, "gap_eV": {"r²SCAN+rVV10": 2.69, "HSE06-D3(BJ)": 3.62}, "dipole_e_Å": 1.01}, {"state": "the products on the surface", "energy_eV": 1.01, "lengths_Å": {"Hf141–O95": 2.12, "N153–Hf72": 2.15, "Hf141–N153": 4.12, "O95–Hf72": 4.33}, "height_of_its_Hf_above_the_undisturbed_layer's_highest_heavy_atom_Å": 0.6, "other_changes_among_the_surface's_own_bonds": "Hf55–O108 formed", "bonded_neighbours_Å": {"Hf72": "O66 2.01, O51 2.01, O58 2.03, O116 2.24, O108 2.27, N153 2.15", "O95": "C93 1.30, Hf141 2.12", "Hf141": "N162 2.01, N171 2.05, O95 2.12, C143 2.48, C142 2.50, C146 2.51, C144 2.52, C145 2.53, C163 2.81", "N153": "C154 1.43, C152 1.44, Hf72 2.15"}, "bader_charges_e": {"Hf72": 2.68, "O95": -1.29, "Hf141": 2.38, "N153": -1.22}, "gap_eV": {"r²SCAN+rVV10": 2.43, "HSE06-D3(BJ)": 3.28}, "dipole_e_Å": 1.31}]}], "not_searched": ["The clean face's reaction O–H* + HfCp(NMe₂)₃ → O–Hf(NMe₂)₃* + CpH wasn't searched here.", "The clean face's reaction HfCp(NMe₂)₃ → Hf(C₅H₅)(NMe₂)₂* + NMe₂* wasn't searched here."], "rates": {"celsius": [150, 250, 350], "gas_pressure_Pa": 10, "log10_collisions_with_a_site_per_second": [4.1, 4.1, 4.0], "the_whole_molecule": {"vibrations": "estimated", "entropy_of_adsorption_J_per_mol_K_at_250_C_and_1_bar": -215, "desorption": {"log10_prefactor_per_second_at_250_C": 19.1, "arrhenius_activation_energy_eV_at_250_C": {"r²SCAN+rVV10": 0.67, "optB88-vdW": 0.9, "HSE06-D3(BJ)": 0.71, "ωB97M-V": 0.79}, "log10_rate_constant_per_second": {"r²SCAN+rVV10": [11.1, 12.6, "at once"], "rev-vdW-DF2": [12.1, "at once", "at once"], "optB88-vdW": [8.4, 10.5, 11.8], "HSE06-D3(BJ)": [10.7, 12.3, "at once"], "ωB97M-V": [9.7, 11.5, 12.7], "spread": [3.7, null, null]}}, "log10_share_of_sites_taken_if_it_did_not_react": {"r²SCAN+rVV10": [-7.0, -8.6, -9.6], "rev-vdW-DF2": [-8.0, -9.4, -10.3], "optB88-vdW": [-4.3, -6.4, -7.8], "HSE06-D3(BJ)": [-6.6, -8.2, -9.4], "ωB97M-V": [-5.6, -7.5, -8.7], "spread": [3.7, 3.0, 2.5]}}, "reactions": [{"equation": "O–H* + HfCp(NMe₂)₃ → O–Hf(C₅H₅)(NMe₂)₂* + HNMe₂"}, {"equation": "[C₂H₃O₂]* + HfCp(NMe₂)₃ → NMe₂* + [C₂H₃O₂]Hf(C₅H₅)(NMe₂)₂*, where the inhibitor's group is in square brackets", "note": "By r²SCAN+rVV10 at 150 °C its product mostly falls back, so its rate rests on the assumed further step, and would be higher if that is quicker.", "vibrations": "estimated", "over_its_transition_state_from_the_bound_molecule": {"log10_prefactor_per_second_at_250_C": 9.1, "log10_rate_constant_per_second": {"r²SCAN+rVV10": [-20.2, -14.6, -10.8], "rev-vdW-DF2": [-23.4, -17.2, -13.0], "optB88-vdW": [-22.2, -16.2, -12.1], "HSE06-D3(BJ)": [-22.9, -16.8, -12.6], "ωB97M-V": [-18.7, -13.4, -9.8], "spread": [4.7, 3.8, 3.2]}}, "log10_rate_per_site_per_second_if_it_were_the_only_reaction": {"r²SCAN+rVV10": [-30.8, -28.4, -26.7], "rev-vdW-DF2": [-35.5, -32.2, -29.9], "optB88-vdW": [-30.5, -28.1, -26.5], "HSE06-D3(BJ)": [-32.9, -30.1, -28.1], "ωB97M-V": [-28.1, -26.2, -24.8], "spread": [7.4, 6.0, 5.1]}}]}}, "run_times": ["annealing of the layer with the learned potential PET-MAD and D3(BJ), 2 runs (140 to 145 atoms): 490 to 502 s each on 16 vCPUs (AMD EPYC).", "search for the precursor's poses on the layer with the learned potential PET-MAD and D3(BJ), 2 runs (178 to 183 atoms): 1,500 to 1,503 s each on 16 vCPUs (AMD EPYC).", "search for the precursor's reaction in the layer with the learned potential PET-MAD and D3(BJ), 3 runs (178 to 183 atoms): 3,425 to 7,136 s each on 16 vCPUs (AMD EPYC, Intel Xeon).", "r²SCAN+rVV10 relaxation of a molecule in the DFT code, with the learned potential PET-MAD choosing the steps (38 atoms): 79 s on 16 vCPUs (AMD EPYC).", "r²SCAN+rVV10 single point of a molecule in the DFT code, with a search for lower electronic states (38 atoms): 49 s on 16 vCPUs (AMD EPYC).", "r²SCAN+rVV10 relaxation, with the learned potential PET-MAD choosing the steps, 20 runs (140 to 183 atoms): 30 to 633 s each on 16 vCPUs (AMD EPYC, Intel Xeon).", "anneals by molecular dynamics, and relaxations with a learned potential, and not DFT, 6 runs (178 to 183 atoms): 152 to 208 s each on one shared H100.", "r²SCAN+rVV10 single point, with a search for lower electronic states, 12 runs (140 to 183 atoms): 153 to 266 s each on 16 vCPUs (AMD EPYC, Intel Xeon).", "rev-vdW-DF2 single point, with a search for lower electronic states, 4 runs (140 to 183 atoms): 97 to 113 s each on 16 vCPUs (AMD EPYC).", "optB88-vdW single point, with a search for lower electronic states, 4 runs (140 to 183 atoms): 97 to 153 s each on 16 vCPUs (AMD EPYC, Intel Xeon).", "HSE06-D3(BJ) single point, with a search for lower electronic states, 3 runs (140 to 145 atoms): 21 to 26 s each on one H200.", "ωB97M-V single point, with a search for lower electronic states, 3 runs (140 to 183 atoms): 52 to 66 s each on one H200.", "rev-vdW-DF2 single point of a molecule in the DFT code, with a search for lower electronic states (38 atoms): 27 s on 16 vCPUs (AMD EPYC).", "optB88-vdW single point of a molecule in the DFT code, with a search for lower electronic states (38 atoms): 33 s on 16 vCPUs (AMD EPYC).", "HSE06-D3(BJ) single point of a molecule in the DFT code, with a search for lower electronic states (38 atoms): 15 s on one H200.", "ωB97M-V single point of a molecule in the DFT code, with a search for lower electronic states (38 atoms): 43 s on one H200.", "HSE06-D3(BJ) single point, with a search for lower electronic states (183 atoms): 24 s on one H100.", "r²SCAN+rVV10 search for a saddle in the DFT code, with the learned potential PET-MAD choosing the steps, 3 runs (178 atoms): 231 to 915 s each on 16 vCPUs (AMD EPYC).", "r²SCAN+rVV10 held relaxation, with the learned potential PET-MAD choosing the steps (178 atoms): 143 s on 16 vCPUs (AMD EPYC).", "r²SCAN+rVV10 relaxation of a molecule in the DFT code, with the learned potential PET-MAD choosing the steps (10 atoms): 20 s on 8 vCPUs (AMD EPYC).", "r²SCAN+rVV10 single point of a molecule in the DFT code, with a search for lower electronic states (10 atoms): 21 s on 8 vCPUs (AMD EPYC).", "ωB97M-V single point, with a search for lower electronic states (140 atoms): 53 s on one H100.", "rev-vdW-DF2 single point of a molecule in the DFT code, with a search for lower electronic states (10 atoms): 14 s on 8 vCPUs (AMD EPYC).", "optB88-vdW single point of a molecule in the DFT code, with a search for lower electronic states (10 atoms): 15 s on 8 vCPUs (AMD EPYC).", "HSE06-D3(BJ) single point of a molecule in the DFT code, with a search for lower electronic states (10 atoms): 18 s on 8 vCPUs (AMD EPYC).", "ωB97M-V single point of a molecule in the DFT code, with a search for lower electronic states (10 atoms): 42 s on 8 vCPUs (AMD EPYC).", "rev-vdW-DF2 single points on 7 structures in the DFT code, with a search for lower electronic states (178 atoms): 875 s on 16 vCPUs (Intel Xeon).", "optB88-vdW single points on 7 structures in the DFT code, with a search for lower electronic states (178 atoms): 877 s on 16 vCPUs (AMD EPYC).", "HSE06-D3(BJ) single points on 7 structures in the DFT code, with a search for lower electronic states (178 atoms): 153 s on one H200.", "ωB97M-V single points on 7 structures in the DFT code, with a search for lower electronic states (178 atoms): 364 s on one H200."]}